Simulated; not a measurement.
{"formula": "V4InSnC2", "space_group": "P-6m2", "property": "magnetic moments under pressure", "method": {"name": "r²SCAN, from cells of slightly less and more volume with the shape and atoms relaxed, at 0 K", "program": "dft", "known_error": "In our tests of r²SCAN on three strongly magnetic metals, the net moment's fall with pressure was within 12% of the measured one in two of them, but three times too small in YFe₂, and in 29 crystals whose d ln m/d ln V was 1 or more, another meta-GGA found no magnetic order in half, and typically differed by a factor of two in the rest."}, "notes": ["The values leave out spin–orbit coupling.", "The remaining notes are on the crystal's structure and ground state.", "r²SCAN puts grey tin, the reference for Sn, about 0.1 eV per atom too far below white tin, the metal (against the real difference in Mehl et al., arXiv:2010.07168). So a metal's formation energy can be about 0.1 eV too high for each Sn atom, as our fit to measured intermetallics also finds, with a wide scatter. That changes its energy above the hull only where elemental Sn is a competing phase."], "caution": "The crystal's structure or ground state is in some doubt; see the notes after the results.", "structure": {"cell": {"a": 3.047, "c": 13.273}, "sites": [["V", "2g", 0, 0, 0.3307], ["V", "2h", "1/3", "2/3", 0.1748], ["In", "1a", 0, 0, 0], ["Sn", "1d", "1/3", "2/3", 0.5], ["C", "2i", "2/3", "1/3", 0.2517]], "relaxed_in": "r²SCAN", "starting_structure": "a calculated one from the Open Quantum Materials Database"}, "values": {"log_moment_slope_with_log_volume": 16.7, "hydrostatic_bulk_modulus_GPa": 142}, "ground_state": {"method": "r²SCAN", "program": "dft", "energy_above_hull_meV_per_atom": 31, "magnetic_order": "antiferromagnetic", "kind_of_order_is_decided_in_this_method": false}, "notes_on_the_results": {"notes": ["With 2% less and more volume (steps of 0.02 in ln V), and the shape and atoms relaxed, in the same magnetic order, the pressure changes by +2.97 and −2.71 GPa, which is a bulk modulus of 142 GPa. Each 1% of volume changes a by 0.31% and c by 0.38%.", "The integral of the spin density's size, which is 0.25 μB per atom, changes by −36.73% when squeezed and by +30.05% when stretched, so d ln m/d ln V is 16.69.", "The remaining notes are on the crystal's structure and ground state.", "The magnetic order is undecided, since the lowest states are too close to rank with confidence. DFT often gives a metal weak moments that the real one lacks, so this one's may not be real."]}, "run_times": {"this_property": ["r²SCAN relaxation in a fixed cell, 10 runs (16 atoms, 512 k-points, spin-polarised): from 53 s to 2.2 min (both of those: 3 steps) on 16 vCPUs, summing to 13 min."]}}